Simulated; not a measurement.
{"formula": "Ba10TiRu4O20", "space_group": "Fmm2", "property": "lattice thermal conductivity", "of": {"temperature_K": 600}, "method": {"name": "the phonons' Boltzmann equation with three-phonon, four-phonon and isotope scattering but none by electrons or spins, and wave-like tunnelling between branches, on forces from r²SCAN", "program": "The DFT code, phono3py 4.13 and FourPhonon 1.3, with our own scripts for the force constants", "known_error": "Our test against measurement left out runs that failed such a check."}, "notes": ["The crystal is taken as perfectly ordered, and any mixing of its elements on one kind of site, as in a solid solution, would usually lower the conductivity, and greatly if their masses differ widely.", "An element's sites are numbered in the order in which the structure lists them.", "The supercells' electrons are smeared by 0.2 eV, which weakens any anomaly that comes from the Fermi surface.", "Wavevectors q are in the reciprocal axes of the conventional cell.", "The remaining notes are on the crystal's structure and ground state.", "Without a U, r²SCAN can turn an insulating oxide or halide with moments into a metal.", "r²SCAN can give a metal moments that are too large, or that the real one lacks, and can choose the wrong order."], "caution": "Some of these results are doubtful; see the notes after them.", "structure": {"cell": {"a": 5.665, "b": 66.836, "c": 5.667}, "sites": [["Ba", "8c", 0, 0.0289, 0.0019], ["Ba", "8c", 0, 0.0709, 0.4999], ["Ba", "8c", 0, 0.129, 0.5], ["Ba", "8c", 0, 0.171, 1], ["Ba", "8c", 0, 0.229, 1], ["Ti", "4a", 0, 0, 0.5107], ["Ru", "8c", 0, 0.1, 1], ["Ru", "8c", 0, 0.2, 0.5], ["O", "8c", 0, 0.0296, 0.4933], ["O", "8c", 0, 0.0694, 1], ["O", "8c", 0, 0.1306, 1], ["O", "8c", 0, 0.1694, 0.5], ["O", "8c", 0, 0.2306, 0.5], ["O", "8d", 0.247, 0, 0.7425], ["O", "16e", 0.25, 0.0999, 0.25], ["O", "16e", 0.25, 0.2, 0.25]], "relaxed_in": "r²SCAN", "starting_structure": "a guess, made by putting other elements into another crystal's structure, and relaxing or resizing it with learned potentials"}, "values": {"conductivity_W_per_m_K": null}, "ground_state": {"method": "r²SCAN", "program": "dft", "energy_above_hull_meV_per_atom": 3, "magnetic_order": "ferromagnetic", "kind_of_order_is_decided_in_this_method": false}, "notes_on_the_results": {"notes": ["The conductivity isn't settled, since the fitted force constants miss the cubic forces by 26.6%, where the limit is 25%. That is a failure of the fit, which in a magnet or a metal can come of the electrons changing their state as the atoms move.", "The solution itself came to 2.52 W/(m K), as a mean over directions. That and the figures below may be far off, and count as no values. The force constants were fitted to the forces in 70 randomly displaced supercells, without the long-range forces of Born charges, which need a gap.", "By direction, the solution came to 2.85 W/(m K) along a, 2.04 along b and 2.67 along c. These values by direction aren't settled, since the mesh of phonons is too coarse for them.", "The forces are those of the ferromagnetic state that was calculated, at 0 K. Heat that the spins carry is left out, and so is their scattering of phonons. That scattering would lower the lattice's part, above all where the spins are disordered. In r²SCAN the crystal has no gap, or one of under 0.1 eV. Heat that electrons carry, which is most of a good metal's, is left out, and so is their scattering of phonons. In our test, InAs, InSb and black phosphorus, whose calculated gaps are under 0.1 eV, came within 13% of their measured conductivities. Cu, TiC and θ-TaN came within 15% of the lattice's part in published calculations that have that scattering, but W was 4 times as high. Al was about 2 to 3.5 times as high as published even without it. TiN, HfN, TaC and NbC, which were checked for their high values, were 4 to 9 times as high as published lattice parts.", "The heat capacity is 2.59 MJ/(m³ K). In displacements as large as classical thermal motion's, the cubic forces are 25% of the harmonic ones. The strongest bonds set that figure, which says little of a loosely held atom. Over all the modes, most of which carry little heat, the phonons' widths are on average 6.0% of their frequencies. Four-phonon collisions make 8% of the scattering of those that carry the heat.", "Half of the heat is carried by phonons below 63 cm⁻¹, and nine tenths below 241, in a spectrum that reaches 737. Half is carried by free paths of over 11 nm, in modes that hold 1.2% of the heat capacity. Half is carried by phonons that are faster than 2.4 km/s, and half by those that live longer than 4.2 ps. These medians follow whichever modes still carry the heat, so more scattering can raise them.", "By frequency, in steps of 50 cm⁻¹ from zero, the shares of the heat are 37, 35, 6, 7, 5, 2, 2 and 1%, with 4% above 400. By branch, counted from the lowest at each wavevector, the first 6 carry 14, 9, 8, 6, 4 and 4%, and the other 99 together 55%.", "These are the 8 modes with the largest shares of the heat on this mesh of 300 wavevectors, each with its number of equivalent wavevectors, its frequency, speed and lifetime, and their joint share: branch 1 at q = (0, 1/3, 0), ×2, 4 cm⁻¹, 2.5 km/s, 1,200 ps, 2.2%; branch 3 at q = (0, 1/3, 0), ×2, 9 cm⁻¹, 5.3 km/s, 200 ps, 1.8%; branch 2 at q = (0, 1/3, 0), ×2, 4 cm⁻¹, 2.5 km/s, 900 ps, 1.8%; branch 1 at q = (1/5, 1/3, 0), ×4, 30 cm⁻¹, 2.7 km/s, 14 ps, 1.6%; branch 9 at q = (0, 2/3, 1/5), ×4, 63 cm⁻¹, 4.2 km/s, 5.9 ps, 1.5%; branch 9 at q = (0, 1/3, 1/5), ×4, 62 cm⁻¹, 4.1 km/s, 5.0 ps, 1.3%; branch 3 at q = (0, 2/3, 0), ×2, 17 cm⁻¹, 2.4 km/s, 70 ps, 1.3%; branch 1 at q = (0, 1/3, 1/5), ×4, 29 cm⁻¹, 2.5 km/s, 12 ps, 1.2%. The modes nearest Γ also stand for the longer waves that the mesh misses, so their shares, and those of the lowest frequencies, depend on the mesh.", "It would be 8% higher without four-phonon scattering, the same with one isotope of each element, and 1% lower by relaxation times, which treat every collision as resisting the flow. Tunnelling between modes gives 25% of it, or 0.62 W/(m K), which is left out of the shares of the heat above. Our own correction for the longest sound waves, which phono3py's mesh samples poorly, has taken 29% off the conductivity. In grains of 100 nm, whose walls scatter every phonon, it is 2.17 W/(m K), or 86% as much. That includes 0.58 W/(m K) of tunnelling, which was calculated again with the walls' scattering added to the modes' widths. Of the heat in those grains, tunnelling aside, half is carried below 70 cm⁻¹ and nine tenths below 268, and the lowest three branches carry 26%. Tunnelling isn't calculated again for the mean values without four-phonon scattering and with one isotope of each element, but is held at 0.62 W/(m K).", "By the fitted force constants, the lowest optical mode at Γ is 24 cm⁻¹, moving the atoms mostly along a, with 62% of its kinetic energy on Ba (25% on Ba3 and 18% on Ba2), 23% on Ru (17% on Ru1) and 15% on O; and the lowest mode of the waves that double the cell, at the zone-boundary point q = (0, 1, 0), is 12 cm⁻¹, moving the atoms mostly along a, with 62% of its kinetic energy on Ba (24% on Ba5 and 21% on Ba4), 23% on Ru (17% on Ru2) and 15% on O. Under 40 cm⁻¹ the fit can be off by tens of cm⁻¹, and can hide a weak instability. A mode can be low because its atoms are heavy, so these shares needn't show which atom is held most loosely.", "At 600 K its phonons are strongly damped. Heat then also shifts their frequencies, which is left out, and can change the value by a third or more. This cell is nearly made up of copies of a smaller one, whose branches it folds together, so tunnelling's share isn't settled. In our test, on structures that a learned potential relaxed and with its forces, practically pure MgO, Si and AlN in cells of 16 to 64 atoms got 11 to 25% less conductivity than in their own cells, and up to 22% of it counted as tunnelling, against under 1%.", "In its harmonic spectrum, by frozen waves, a mode at Γ or on the zone's boundary is too soft, beside the calculation's noise, to be sure of its frequency or that it's real.", "The remaining notes are on the crystal's structure and ground state.", "The magnetic order is undecided, since the lowest states are too close to rank with confidence.", "The ground state leaves out spin–orbit coupling, which is strong on Ru, and can change or remove the moments, and with them the order and any gap."]}, "run_times": {"this_property": ["Drawing of randomly displaced supercells: 6 s on 4 vCPUs (AMD EPYC).", "r²SCAN single point, 74 runs (spin-polarised): from 2.1 min (105 atoms, 12 k-points) to 16 min (175 atoms, 12 k-points) on 16 vCPUs, summing to 8.8 h.", "phono3py and FourPhonon, phonon Boltzmann transport with three-phonon scattering and randomly sampled four-phonon processes, after a fit of force constants to given forces (35 atoms, 300 three-phonon q-points): 27 min on 16 vCPUs (AMD EPYC).", "Together these used 148 vCPU-hours."]}}